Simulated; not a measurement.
{"formula": "Ag2ZnGa3", "space_group": "Pmm2", "property": "electric field gradients and quadrupole couplings", "method": {"name": "r²SCAN", "program": "dft", "known_error": "In our tests on 74 crystals, 83 quadrupole couplings of various elements lay typically 10% from the measured ones, and within 25% four times in five, though small ones can be far off."}, "notes": ["The gradients are for atoms at rest. Vzz is the tensor's principal value of largest size. A coupling is the size of eQVzz/h, for the isotope's tabulated quadrupole moment Q (Stone, IAEA, INDC(NDS)-0833, 2021). A site's number counts its element's sites in the structure's order."], "caution": "Some of these results are doubtful; see the notes after them.", "values": {"sites": {"Ag1": {"Vzz_1e21_V_per_m2": 4.52, "asymmetry": 0.66}, "Ag2": {"Vzz_1e21_V_per_m2": 4.62, "asymmetry": 0.86}, "Zn": {"Vzz_1e21_V_per_m2": -2.87, "asymmetry": 0.16, "isotope": "67Zn", "quadrupole_coupling_size_MHz": 8.45, "highest_NQR_line_MHz": 2.52}, "Ga1": {"Vzz_1e21_V_per_m2": -2.17, "asymmetry": 0.1, "Vzz_axis": "along b", "isotope": "69Ga", "quadrupole_coupling_size_MHz": 8.95, "highest_NQR_line_MHz": 4.48}, "Ga2": {"Vzz_1e21_V_per_m2": -3.74, "asymmetry": 0.18, "Vzz_axis": "along b", "isotope": "69Ga", "quadrupole_coupling_size_MHz": 15.5, "highest_NQR_line_MHz": 7.77}, "Ga3": {"Vzz_1e21_V_per_m2": 2.44, "asymmetry": 0.31, "Vzz_axis": "along c (towards a neighbouring Ga)", "isotope": "69Ga", "quadrupole_coupling_size_MHz": 10.1, "highest_NQR_line_MHz": 5.12}}}, "structure": {"cell": {"a": 2.795, "b": 4.243, "c": 8.806}, "sites": [["Ag", "1a", 0, 0, 0], ["Ag", "1b", 0, 0.5, 0.4333], ["Zn", "1c", 0.5, 0, 0.307], ["Ga", "1c", 0.5, 0, 0.6156], ["Ga", "1d", 0.5, 0.5, 0.1286], ["Ga", "1d", 0.5, 0.5, 0.8023]], "relaxed_in": "r²SCAN", "starting_structure": "a calculated one from the Alexandria database"}, "ground_state": {"method": "r²SCAN", "program": "dft", "energy_above_hull_meV_per_atom": 138, "magnetic_order": "none"}, "notes_on_the_results": {"notes": ["By Löwdin's projections, Ga1's p orbital along the axis of Vzz holds 0.77 electrons, and the two across it 0.73 each on average; Ga2's p orbital along the axis of Vzz holds 1.01 electrons, and the two across it 0.81 each on average; Ga3's p orbital along the axis of Vzz holds 0.63 electrons, and the two across it 0.68 each on average. These counts move charge from anions to cations, so they compare only between sites with like neighbours, and to about 0.03 electron. In our tests such counts followed large changes of a gradient, but not always those of about 10%.", "At Ag1, Ag2 and Zn, a coarser mesh of k-points may change the gradient by up to a quarter, or by 0.04 × 10²¹ V/m² where it is small.", "Where the asymmetry is near 1, Vzz's sign and axis say little."]}, "run_times": {"this_property": ["r²SCAN single point with electric field gradients (6 atoms, 3,822 k-points): 33 s on 16 vCPUs (Intel Xeon).", "r²SCAN single point with electric field gradients (6 atoms, 1,760 k-points): 95 s on 4 vCPUs (Intel Xeon).", "r²SCAN single point (6 atoms, 832 k-points): 80 s on 4 vCPUs (Intel Xeon).", "Together these used 20 vCPU-minutes."]}}